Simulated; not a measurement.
{"formula": "LaNiPt2", "space_group": "R-3m", "property": "magnetocrystalline anisotropy and orbital moments", "method": {"name": "r²SCAN with spin–orbit coupling, in the projected form, by second variation, summed by tetrahedra", "program": "dft", "known_error": "On 20 ferromagnetic metals in our tests, given their measured structures and orders, it had the measured easy direction for 16 and the anisotropy constant within a factor of two for 10, but another order can reverse its sign. r²SCAN has no unique form for spins that can tilt. On 60 random magnets with small cells, in the DFT code but with smearing, older PAW data and coarser k-meshes, the spin–orbit part in its multicollinear form, which we trust less, differed from the projected form's by a median of 21%, and had the other sign for 6. In the projected form, second variation came within 10% of self-consistent runs for 56 of the 58 of those that had both."}, "notes": ["The anisotropy is for 0 K, and includes the dipolar energy. We haven't tested the orbital moments against measurements.", "An element's sites are numbered as they come in the structure.", "The remaining notes are on the crystal's structure and ground state.", "r²SCAN can give a metal moments that are too large, or that the real one lacks, and can choose the wrong order."], "caution": "Some of these results are doubtful; see the notes after them.", "values": {"anisotropy_constant_MJ_per_m3": -0.051, "anisotropy_energy_meV_per_magnetic_atom": -0.034, "easy_plane_at_right_angles_to": "c", "direction_is_clear_of_the_k_point_error": false, "spin_magnetisation_T": 0.07, "orbital_moments_μB": {"spins along c": {"La1": -0.004, "La2": -0.001, "Ni1": 0.006, "Ni2": 0.02, "Pt": 0.016}, "spins along a": {"La1": -0.009, "La2": -0.003, "Ni1": -0.001, "Ni2": 0.013, "Pt": 0.025}}}, "structure": {"cell": {"a": 5.45, "c": 25.197}, "sites": [["La", "3a", 0, 0, 0], ["La", "6c", 0, 0, 0.1403], ["Ni", "3b", 0, 0, 0.5], ["Ni", "6c", 0, 0, 0.3329], ["Pt", "18h", 0.1667, 0.8333, 0.2523]], "relaxed_in": "r²SCAN", "starting_structure": "a calculated one from the Open Quantum Materials Database"}, "ground_state": {"method": "r²SCAN", "program": "dft", "energy_above_hull_meV_per_atom": 34, "magnetic_order": "ferromagnetic"}, "notes_on_the_results": {"notes": ["Spin–orbit coupling is added to the collinear state by second variation. In r²SCAN the spin moments within atomic spheres are La1 −0.04, La2 −0.03, Ni1 0.21, Ni2 0.55, Pt 0.08 μB.", "The spins come out lying in the plane at right angles to c. Along c they cost 0.034 meV per magnetic atom more, so K = −0.051 MJ/m³, to within about 0.083 from the k-points and how they are summed. K is too near its error, so which direction is easier isn't settled.", "In meV per magnetic atom, the energy along a less that along c is made of −0.042 from spin–orbit coupling in second variation with smearing, +0.008 from removing the smearing and +0.000 from the dipolar fields between the atoms (without a sample's shape). Half the change in each element's spin–orbit energy is La +0.000, Ni +0.089, Pt −0.108. That splits what two elements cause together equally between them, and would add up to the first part if second order were exact. Here the shares add up to −0.019, which is far from it, so they are at best a rough guide to which element causes the anisotropy.", "Orbital moments are means over a site's atoms, projected on orthogonalised (Löwdin) atomic orbitals, in second variation, and positive where parallel to the atom's spin.", "The anisotropy field 2|K|/M would be 1.74 T, but no field, magnetic hardness or energy product is given as a value, since K's sign isn't settled.", "The elements' parts nearly cancel, so second variation may be far off a self-consistent result.", "The dipolar part is summed over the spin density of the run without spin–orbit coupling. It leaves out each atom's field on itself, taking an atom to be all the points that lie nearest to it.", "In its projected form, r²SCAN sees the spin density only along the direction that is being tested, so a tilt of the spins away from that direction has no exchange field.", "By the DFT code's own check, second variation's spin–orbit part may be off even in sign, through terms of higher order in the coupling or too coarse a k-mesh.", "The finest k-mesh has 1,568 points. The directions' energies are summed on it by tetrahedra, which have no smearing but converge more slowly with the k-mesh. The density, the spin and orbital moments and the elements' shares have a Gaussian smearing of 0.1 eV. The PAW data and the cutoff, of 627 eV, are the defaults of the DFT code."]}, "run_times": {"this_property": ["r²SCAN single point (12 atoms, 196 k-points, spin-polarised): 78 s on 4 vCPUs (Intel Xeon).", "NumPy and SciPy, dipolar sum over the spin density: 15 s on 4 vCPUs (Intel Xeon).", "r²SCAN single point with force-theorem magnetic anisotropy, continued from the converged state (12 atoms, 196 k-points, 1,568-point k-mesh for the non-self-consistent bands, spin-polarised): 9.4 min on 4 vCPUs (Intel Xeon).", "Together these used 44 vCPU-minutes."]}}